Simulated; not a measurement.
{"subject": "A step of wet etching: the Si–O bond of Si(OH)₃–OSiH₃, attacked in water by HF₂⁻, with 2 further water molecules", "context": "The cluster is a free molecule that stands for one site of SiO₂, with no lattice to hold it. The etchant is met in buffered and dilute HF. Clusters and etchants are crossed systematically, so this needn't be a workable etch, and one step's rate isn't a film's etch rate.", "cluster_smiles": "O[Si:1](O)(O)[O:2][SiH3]", "etchant_smiles": "[F-:3].F", "numbered_atoms": "1 is the centre, 2 leaves it, and 3 or an atom like it attacks. Protons on N, O, S and halogens are free to move, so the names are of the starting forms.", "total_charge": -1, "method": {"search": "A learned potential (OrbMol-v2), with a correction for the solvent that we fitted to DFT, searched at random for the complexes, intermediates and saddles, with protons passing directly or by way of the other molecules. It kept only paths on which the named etchant breaks the named bond, though a water may bind the centre too, and which leave the cluster's other bonds whole. So an attack by another of the molecules, on another bond or on a capping group may be faster. Most of that search ran on a quicker network that we taught to copy the potential, which then refined the lowest. All structures are closed shells, so no path by way of radicals, or of the solid's own electrons and holes, was searched.", "structures_and_vibrations": "B3LYP-D4 in PySCF, in a C-PCM continuum of water with SMD's radii (but at least 2 Å for metals), then converged the lowest candidates, followed each saddle downhill to both its ends by relaxations in short steps, and gave the vibrations, by differences of its forces. Its basis is def2-SVP on H to F, and def2-TZVP on heavier atoms without the main groups' f functions, with diffuse functions on N, chalcogens and halogens. Every structure, vibration and energy here is from DFT or beyond. ", "energies": "Final energies are single points by PySCF, in the def2-TZVPD basis with density fitting, in SMD's continuum of water at 25 °C, with SMD18's radii for Br and I and at least 2 Å for each metal. Elements past Kr have def2's scalar-relativistic core potentials, and there is no other relativity, no spin–orbit coupling and no counterpoise correction. The second continuum is C-PCM, with 1.2 times the van der Waals radii (1.32 Å for H, and at least 2.4 Å for metals) and no surface tensions. The values in a vacuum are on the same structures. There most ions with two or more negative charges don't bind their last electrons, which only the basis holds in. CCSD(T) is a composite estimate of its basis limit in a vacuum, with ωB97M-V's solvation energy added: Hartree–Fock in quadruple zeta, MP2's correlation extrapolated from triple and quadruple zeta (both by PySCF), and Psi4's DLPNO-CCSD(T) less its local MP2 in triple zeta, with its normal cut-offs, but for a tight one on pairs and looser ones on triples. The bases are jun-cc-pV(n+d)Z for H, B to F and Al to Cl, cc-pwCVnZ for the d block, and aug-cc-pwCVnZ less its highest diffuse shell for the heavier p block, with core potentials from Cu on. The d block's outer cores and the heavier p block's d shells are correlated, and other cores are frozen. On 14 small reactions of ours, the local approximation was 0.014 eV (0.6% of their mean size) from canonical CCSD(T) on average, and at most 0.04 eV (3%), and bound every complex a little too weakly.", "charges_and_bond_orders": "Charges, Wiberg's bond orders (both in intrinsic atomic orbitals) and frontier levels are ωB97M-V's in SMD. Atoms are numbered by their lines in that point's own structure, and angles are in degrees.", "free_energies": "A free energy adds to each method's energy the zero-point and thermal terms of a rigid rotor and harmonic oscillator, with Grimme's free-rotor entropy for soft modes, at 1 mol/L. Each state is the lowest arrangement that was found for it, with no symmetry number or entropy of conformers, so values are for one bond. Changes of conformer and of hydrogen bonds, the moves of protons away from an intermediate's centre or within the reactants' and products' complexes, and a metal's uptake of water are all taken to be fast.", "barriers_and_rates": "The barrier is the largest rise in free energy along the path, from the separate reactants, their complex, or any intermediate that is reached before that rise's top. B3LYP-D4, with estimated thermal terms, judges which minima off the path are so reached. But where such a minimum seemed deep enough to raise the barrier, and its way in lay within about 30 kJ/mol of that top, ωB97M-V at 25 °C settles it for all methods. Every method's barrier is along the path that is lowest by ωB97M-V, which needn't be its own lowest. Rates are Eyring's, with no tunnelling or recrossing. The continuum is that of pure water at 25 °C at every temperature, which is a rough stand-in for a hot or concentrated bath, and its own entropy is counted in the energy. Bringing molecules together costs a gas's entropy here, so a barrier from the separate reactants probably grows too fast with temperature, by roughly 15 kJ/mol in 100 K, and these rates give no reliable activation energy."}, "known_errors": "These calculations missed their check against measurements, in every method. On 31 measured rates of molecules in water, ωB97M-V's barriers are 13 kJ/mol (17%) off on average, which is over a hundredfold in rate. It orders 49 of 53 clearly different pairs of molecules' rates rightly, but its differences are about as far off as the measured ones are large. Against 19 etch rates of Si, Ge and their compounds, each taken as one site's barrier, it's 27 kJ/mol (30%) off, and orders only 16 of 21 clear pairs rightly, so it doesn't predict selectivities. Its 22 activation energies are 30 kJ/mol (51%) too low on average. No molecule tested an oxidation, fluoride's attack on Si, or any bond of Si or Ge but Si–O, and nothing tested HfO₂, ZrO₂, a low-k film or any III–V compound but AlN. For Si–O bonds, ωB97M-V's barriers are 13 kJ/mol (19%) too high on average for four methylsiloxanes with H₃O⁺ and OH⁻, but 30 (30%) too low against six etch rates of silica. In our own tests, three new searches in place of the one, with an earlier and less thorough way of following them up, moved 102 barriers by 4 kJ/mol (6%) on average, 13 of them by over 10, and by at most 26. Converging and vibrating the structures again in a triple-zeta basis on every atom moved 21 smaller cases' barriers by 1.2 kJ/mol (1.4%) on average, and by at most 4. The forces leave out the grid's response. Adding it, on a finer grid, moved 34 structures' free energies by 0.3 kJ/mol on average (0.4% of a typical barrier), and by at most 3.", "separate_reactants": {"about": "The zero of every level is the cluster alone at 1 mol/L, and the etchant together with its waters at 1 mol/L, each in the continuum. The etchant's waters are arranged as in a further search, for forms with fewer hydrogen bonds, whose softer vibrations lower the free energy. ", "cluster": {"centre": "Si2", "centre's_charge": 1.97, "centre's_neighbours": [{"atoms": "Si2–O5", "group": "O(Si), which leaves", "length_ang": 1.618, "bond_order": 0.72, "charge": -1.03, "hydrogen_bonds_accepted": 0}, {"atoms": "Si2–O1", "group": "OH", "length_ang": 1.633, "bond_order": 0.75, "charge": -0.91, "hydrogen_bonds_accepted": 0, "angle_from_the_leaving_atom": 112}, {"atoms": "Si2–O3", "group": "OH", "length_ang": 1.638, "bond_order": 0.75, "charge": -0.92, "hydrogen_bonds_accepted": 0, "angle_from_the_leaving_atom": 105}, {"atoms": "Si2–O4", "group": "OH", "length_ang": 1.633, "bond_order": 0.75, "charge": -0.91, "hydrogen_bonds_accepted": 0, "angle_from_the_leaving_atom": 112}], "highest_filled_eV": -11.136, "lowest_empty_eV": 0.59}, "etchant_with_its_waters": {"molecules": "HF₂⁻ + 2 H₂O", "highest_filled_eV": -11.267, "imaginary_modes_counted_as_real_per_cm": ["16i", "4i"]}}, "mechanism": "associative: the centre takes a new group, and the bond breaks afterwards", "lowest_path_found": [{"point": "the reactants' complex", "molecules": "Si₂H₆O₄ + HF₂⁻ + 2 H₂O", "free_energy_at_25_C_kJ_per_mol": {"ωB97M-V": 10.8, "PBE0-D3(BJ)": 5.8, "r²SCAN-D4": 0.1, "LC-ωPBE-D3(BJ)": 15.5, "CCSD(T)": 14.9, "ωB97M-V in C-PCM": 7.2}, "energy_without_thermal_terms_by_ωB97M-V_kJ_per_mol": -59.2, "centre": "Si2", "centre's_charge": 1.93, "centre's_neighbours": [{"atoms": "Si2–O5", "group": "O(Si), which leaves", "length_ang": 1.626, "bond_order": 0.71, "charge": -1.03, "hydrogen_bonds_accepted": 0}, {"atoms": "Si2–O1", "group": "OH", "length_ang": 1.638, "bond_order": 0.75, "charge": -0.94, "hydrogen_bonds_accepted": 0, "angle_from_the_leaving_atom": 107}, {"atoms": "Si2–O3", "group": "OH", "length_ang": 1.632, "bond_order": 0.77, "charge": -0.95, "hydrogen_bonds_accepted": 0, "angle_from_the_leaving_atom": 107}, {"atoms": "Si2–O4", "group": "OH", "length_ang": 1.633, "bond_order": 0.76, "charge": -0.95, "hydrogen_bonds_accepted": 0, "angle_from_the_leaving_atom": 107}]}, {"point": "saddle 1", "what": "Between the two ends of its descents, Si2–F7 forms.", "unstable_mode_per_cm": "136i", "that_mode_mostly_changes": ["Si2–F7"], "free_energy_at_25_C_kJ_per_mol": {"ωB97M-V": 48.2, "PBE0-D3(BJ)": 53.8, "r²SCAN-D4": 46.8, "LC-ωPBE-D3(BJ)": 56.7, "CCSD(T)": 52.7, "ωB97M-V in C-PCM": 47.9}, "energy_without_thermal_terms_by_ωB97M-V_kJ_per_mol": -28.4, "centre": "Si2", "centre's_charge": 1.91, "centre's_neighbours": [{"atoms": "Si2–O5", "group": "O(Si), which leaves", "length_ang": 1.663, "bond_order": 0.64, "charge": -1.03, "hydrogen_bonds_accepted": 0}, {"atoms": "Si2–O1", "group": "OH", "length_ang": 1.665, "bond_order": 0.69, "charge": -0.88, "hydrogen_bonds_accepted": 1, "angle_from_the_leaving_atom": 98}, {"atoms": "Si2–O3", "group": "OH", "length_ang": 1.651, "bond_order": 0.74, "charge": -0.91, "hydrogen_bonds_accepted": 0, "angle_from_the_leaving_atom": 99}, {"atoms": "Si2–O4", "group": "OH", "length_ang": 1.66, "bond_order": 0.71, "charge": -0.89, "hydrogen_bonds_accepted": 1, "angle_from_the_leaving_atom": 97}, {"atoms": "Si2–F7", "group": "F", "length_ang": 2.141, "bond_order": 0.24, "charge": -0.64, "hydrogen_bonds_accepted": 1, "angle_from_the_leaving_atom": 179}]}, {"point": "intermediate 1", "what": "an adduct", "molecules": "Si₂H₆O₄F⁻ + HF + 2 H₂O", "free_energy_at_25_C_kJ_per_mol": {"ωB97M-V": 35.1, "PBE0-D3(BJ)": 38.6, "r²SCAN-D4": 29.3, "LC-ωPBE-D3(BJ)": 41.7, "CCSD(T)": 39.1, "ωB97M-V in C-PCM": 30.5}, "energy_without_thermal_terms_by_ωB97M-V_kJ_per_mol": -43.7, "centre": "Si2", "centre's_charge": 1.91, "centre's_neighbours": [{"atoms": "Si2–O5", "group": "O(Si), which leaves", "length_ang": 1.673, "bond_order": 0.66, "charge": -1.03, "hydrogen_bonds_accepted": 0}, {"atoms": "Si2–O1", "group": "OH", "length_ang": 1.675, "bond_order": 0.71, "charge": -0.92, "hydrogen_bonds_accepted": 0, "angle_from_the_leaving_atom": 122}, {"atoms": "Si2–O3", "group": "OH", "length_ang": 1.759, "bond_order": 0.53, "charge": -0.85, "hydrogen_bonds_accepted": 1, "angle_from_the_leaving_atom": 91}, {"atoms": "Si2–O4", "group": "OH", "length_ang": 1.692, "bond_order": 0.66, "charge": -0.89, "hydrogen_bonds_accepted": 1, "angle_from_the_leaving_atom": 117}, {"atoms": "Si2–F7", "group": "F", "length_ang": 1.761, "bond_order": 0.46, "charge": -0.65, "hydrogen_bonds_accepted": 0, "angle_from_the_leaving_atom": 90}], "imaginary_modes_counted_as_real_per_cm": ["5i"]}, {"point": "saddle 2", "what": "Between the two ends of its descents, H17 moves from F8 to O5.", "unstable_mode_per_cm": "69i", "that_mode_mostly_changes": ["F8–H17", "O5–H17"], "free_energy_at_25_C_kJ_per_mol": {"ωB97M-V": 43.6, "PBE0-D3(BJ)": 48.3, "r²SCAN-D4": 35.9, "LC-ωPBE-D3(BJ)": 51.5, "CCSD(T)": 48.4, "ωB97M-V in C-PCM": 41.8}, "energy_without_thermal_terms_by_ωB97M-V_kJ_per_mol": -36.9, "centre": "Si2", "centre's_charge": 1.91, "centre's_neighbours": [{"atoms": "Si2–O5", "group": "OH(Si), which leaves", "length_ang": 1.905, "bond_order": 0.39, "charge": -0.92, "hydrogen_bonds_accepted": 0}, {"atoms": "Si2–O1", "group": "OH", "length_ang": 1.656, "bond_order": 0.73, "charge": -0.95, "hydrogen_bonds_accepted": 0, "angle_from_the_leaving_atom": 91}, {"atoms": "Si2–O3", "group": "OH", "length_ang": 1.677, "bond_order": 0.69, "charge": -0.91, "hydrogen_bonds_accepted": 0, "angle_from_the_leaving_atom": 85}, {"atoms": "Si2–O4", "group": "OH", "length_ang": 1.668, "bond_order": 0.71, "charge": -0.93, "hydrogen_bonds_accepted": 0, "angle_from_the_leaving_atom": 90}, {"atoms": "Si2–F7", "group": "F", "length_ang": 1.7, "bond_order": 0.5, "charge": -0.65, "hydrogen_bonds_accepted": 0, "angle_from_the_leaving_atom": 177}], "other_changing_bonds": [{"atoms": "O5–H17", "length_ang": 1.168, "bond_order": 0.45}, {"atoms": "F8–H17", "length_ang": 1.173, "bond_order": 0.37}]}, {"point": "intermediate 2", "what": "an adduct", "molecules": "Si₂H₇O₄F + F⁻ + 2 H₂O", "free_energy_at_25_C_kJ_per_mol": {"ωB97M-V": 42.7, "PBE0-D3(BJ)": 47.7, "r²SCAN-D4": 35.6, "LC-ωPBE-D3(BJ)": 50.7, "CCSD(T)": 48.0, "ωB97M-V in C-PCM": 43.0}, "energy_without_thermal_terms_by_ωB97M-V_kJ_per_mol": -39.0, "centre": "Si2", "centre's_charge": 1.92, "centre's_neighbours": [{"atoms": "Si2–O5", "group": "OH(Si), which leaves", "length_ang": 1.888, "bond_order": 0.4, "charge": -0.89, "hydrogen_bonds_accepted": 0}, {"atoms": "Si2–O1", "group": "OH", "length_ang": 1.651, "bond_order": 0.75, "charge": -0.94, "hydrogen_bonds_accepted": 0, "angle_from_the_leaving_atom": 92}, {"atoms": "Si2–O3", "group": "OH", "length_ang": 1.679, "bond_order": 0.68, "charge": -0.9, "hydrogen_bonds_accepted": 1, "angle_from_the_leaving_atom": 87}, {"atoms": "Si2–O4", "group": "OH", "length_ang": 1.67, "bond_order": 0.69, "charge": -0.9, "hydrogen_bonds_accepted": 0, "angle_from_the_leaving_atom": 84}, {"atoms": "Si2–F7", "group": "F", "length_ang": 1.706, "bond_order": 0.51, "charge": -0.65, "hydrogen_bonds_accepted": 0, "angle_from_the_leaving_atom": 176}]}, {"point": "saddle 3", "what": "Between the two ends of its descents, Si2–O5 breaks.", "unstable_mode_per_cm": "101i", "that_mode_mostly_changes": ["Si2–O5"], "free_energy_at_25_C_kJ_per_mol": {"ωB97M-V": 50.0, "PBE0-D3(BJ)": 55.2, "r²SCAN-D4": 43.2, "LC-ωPBE-D3(BJ)": 59.8, "CCSD(T)": 55.7, "ωB97M-V in C-PCM": 46.9}, "energy_without_thermal_terms_by_ωB97M-V_kJ_per_mol": -34.3, "centre": "Si2", "centre's_charge": 1.93, "centre's_neighbours": [{"atoms": "Si2–O5", "group": "OH(Si), which leaves", "length_ang": 2.164, "bond_order": 0.24, "charge": -0.88, "hydrogen_bonds_accepted": 0}, {"atoms": "Si2–O1", "group": "OH", "length_ang": 1.638, "bond_order": 0.76, "charge": -0.94, "hydrogen_bonds_accepted": 0, "angle_from_the_leaving_atom": 87}, {"atoms": "Si2–O3", "group": "OH", "length_ang": 1.662, "bond_order": 0.7, "charge": -0.91, "hydrogen_bonds_accepted": 0, "angle_from_the_leaving_atom": 81}, {"atoms": "Si2–O4", "group": "OH", "length_ang": 1.643, "bond_order": 0.75, "charge": -0.94, "hydrogen_bonds_accepted": 0, "angle_from_the_leaving_atom": 85}, {"atoms": "Si2–F7", "group": "F", "length_ang": 1.666, "bond_order": 0.54, "charge": -0.64, "hydrogen_bonds_accepted": 0, "angle_from_the_leaving_atom": 177}]}, {"point": "the products' complex", "molecules": "SiH₃O₃F + SiH₄O + F⁻ + 2 H₂O", "free_energy_at_25_C_kJ_per_mol": {"ωB97M-V": 14.7, "PBE0-D3(BJ)": 10.5, "r²SCAN-D4": 1.9, "LC-ωPBE-D3(BJ)": 21.9, "CCSD(T)": 17.0, "ωB97M-V in C-PCM": 12.8}, "energy_without_thermal_terms_by_ωB97M-V_kJ_per_mol": -65.4, "centre": "Si2", "centre's_charge": 1.99, "centre's_neighbours": [{"atoms": "Si2–O5", "group": "OH(Si), which leaves", "length_ang": 4.015, "bond_order": 0, "charge": -0.92, "hydrogen_bonds_accepted": 1}, {"atoms": "Si2–O1", "group": "OH", "length_ang": 1.619, "bond_order": 0.79, "charge": -0.96, "hydrogen_bonds_accepted": 0}, {"atoms": "Si2–O3", "group": "OH", "length_ang": 1.624, "bond_order": 0.78, "charge": -0.95, "hydrogen_bonds_accepted": 0}, {"atoms": "Si2–O4", "group": "OH", "length_ang": 1.623, "bond_order": 0.78, "charge": -0.95, "hydrogen_bonds_accepted": 0}, {"atoms": "Si2–F7", "group": "F", "length_ang": 1.617, "bond_order": 0.6, "charge": -0.6, "hydrogen_bonds_accepted": 0}]}], "barrier": {"at_25_C_kJ_per_mol": {"ωB97M-V": 50.0, "PBE0-D3(BJ)": 55.2, "r²SCAN-D4": 46.8, "LC-ωPBE-D3(BJ)": 59.8, "CCSD(T)": 55.7, "ωB97M-V in C-PCM": 47.9}, "range_over_the_methods_kJ_per_mol": 13.0, "that_range_as_percent_of_ωB97M-V's_barrier": 26, "by_ωB97M-V_it_runs": "from the separate reactants to saddle 3", "its_parts_by_ωB97M-V_kJ_per_mol": {"energy_in_a_vacuum": -87.7, "the_continuum": 53.4, "zero_point_energy": 18.3, "thermal_enthalpy": -7.0, "minus_T_times_entropy": 73.0}, "the_same_rise_by_the_structures'_B3LYP-D4_kJ_per_mol": 64.6}, "rates": [{"celsius": 25, "barrier_by_ωB97M-V_kJ_per_mol": 50.0, "log10_of_the_rate_per_second_with_1_mol_per_L_of_etchant": {"ωB97M-V": 4.0, "PBE0-D3(BJ)": 3.1, "r²SCAN-D4": 4.6, "LC-ωPBE-D3(BJ)": 2.3, "CCSD(T)": 3.0, "ωB97M-V in C-PCM": 4.4}, "log10_of_the_dilute_rate_constant_from_the_separate_reactants_by_ωB97M-V_L_per_mol_s": 4.0}, {"celsius": 80, "barrier_by_ωB97M-V_kJ_per_mol": 62.8, "log10_of_the_rate_per_second_with_1_mol_per_L_of_etchant": {"ωB97M-V": 3.6, "PBE0-D3(BJ)": 2.8, "r²SCAN-D4": 4.2, "LC-ωPBE-D3(BJ)": 2.1, "CCSD(T)": 2.7, "ωB97M-V in C-PCM": 4.0}}], "another_path": {"mechanism": "associative: the centre takes a new group, and the bond breaks afterwards", "points": ["the reactants' complex", "saddle 1", "intermediate 1", {"point": "saddle 4", "what": "Between the two ends of its descents, Si2–O5 breaks and H17 moves from F8 to O5.", "unstable_mode_per_cm": "139i", "that_mode_mostly_changes": ["Si2–O5"], "free_energy_at_25_C_kJ_per_mol": {"ωB97M-V": 52.8, "PBE0-D3(BJ)": 57.3, "r²SCAN-D4": 46.4, "LC-ωPBE-D3(BJ)": 61.9, "CCSD(T)": 59.7, "ωB97M-V in C-PCM": 49.9}, "energy_without_thermal_terms_by_ωB97M-V_kJ_per_mol": -24.7, "centre": "Si2", "centre's_charge": 1.95, "centre's_neighbours": [{"atoms": "Si2–O5", "group": "OH(Si), which leaves", "length_ang": 2.285, "bond_order": 0.2, "charge": -0.91, "hydrogen_bonds_accepted": 0}, {"atoms": "Si2–O1", "group": "OH", "length_ang": 1.647, "bond_order": 0.74, "charge": -0.92, "hydrogen_bonds_accepted": 0, "angle_from_the_leaving_atom": 82}, {"atoms": "Si2–O3", "group": "OH", "length_ang": 1.627, "bond_order": 0.78, "charge": -0.94, "hydrogen_bonds_accepted": 0, "angle_from_the_leaving_atom": 86}, {"atoms": "Si2–O4", "group": "OH", "length_ang": 1.651, "bond_order": 0.71, "charge": -0.91, "hydrogen_bonds_accepted": 0, "angle_from_the_leaving_atom": 79}, {"atoms": "Si2–F7", "group": "F", "length_ang": 1.65, "bond_order": 0.56, "charge": -0.63, "hydrogen_bonds_accepted": 0, "angle_from_the_leaving_atom": 177}], "other_changing_bonds": [{"atoms": "O5–H17", "length_ang": 1.059, "bond_order": 0.59}, {"atoms": "F8–H17", "length_ang": 1.356, "bond_order": 0.24}]}, "the products' complex"], "barrier_at_25_C_kJ_per_mol": {"ωB97M-V": 52.8, "PBE0-D3(BJ)": 57.3, "r²SCAN-D4": 46.8, "LC-ωPBE-D3(BJ)": 61.9, "CCSD(T)": 59.7, "ωB97M-V in C-PCM": 49.9}}, "net_reaction": {"about": "That bond's reaction with the neutral reagent, between separate molecules in the continuum with no explicit water, each at 1 mol/L but for water, which is pure. Against eight measured equilibria, ωB97M-V's net reactions are 28 kJ/mol (109%) too favourable for the four in which HF replaces a borate's OH, and 6 (47%) off on average for the rest. Against the NBS tables (Wagman et al., J. Phys. Chem. Ref. Data 11, Suppl. 2, 1982), ωB97M-V in SMD hydrates a lone HF 14 kJ/mol (43%) too weakly, and a water 4 kJ/mol (16%) too strongly, which by itself makes the side with HF too high.", "smiles": "F + O[Si](O)(O)O[SiH3] >> O[SiH3] + O[Si](O)(O)F", "free_energy_at_25_C_kJ_per_mol": {"ωB97M-V": -29.5, "PBE0-D3(BJ)": -27.8, "r²SCAN-D4": -32.4, "LC-ωPBE-D3(BJ)": -26.5, "CCSD(T)": -28.0, "ωB97M-V in C-PCM": -26.4}, "energy_without_thermal_terms_by_ωB97M-V_kJ_per_mol": -22.8}, "other_saddles_or_held_points": {"about": "These are the structures' own B3LYP-D4 energies, with no thermal terms, above the reactants' complex. None is on the paths above.", "list": [{"between": ["intermediate 1", "an adduct"], "is_a_saddle": true, "energy_kJ_per_mol": 54.4, "changing_bonds_ang": ["O–H 1.26", "F–H 1.28", "O–H 1.16", "O–H 1.09"]}, {"between": ["the reactants' complex", "an adduct"], "is_a_saddle": true, "energy_kJ_per_mol": 73.8, "changing_bonds_ang": ["Si–F 2.42", "O–H 1.44", "F–H 1.00"]}]}, "starts_in_the_search": 9818, "series": ["Si–OSiH₃, with OH or F on the centre, in which what changes is the number of F groups on the centre", "Si–OSiH₃, with OH or OSiH₃ on the centre, in which what changes is the number of OSiH₃ groups on the centre", "Si(OH)₂–OSiH₃, with OH or O⁻ on the centre, in which what changes is the number of O⁻ groups on the centre", "Si(OH)₃ bound to another Si through O, in which what changes is the group that leaves", "Si–OSiH₃, with OH or CH₃ on the centre, in which what changes is the number of CH₃ groups on the centre", "Si–OSiH₃, with OH or H on the centre, in which what changes is the number of H groups on the centre", "Si–OSiH₃, with OH or NH₂ on the centre, in which what changes is the number of NH₂ groups on the centre", "Si(OH)₃ bound to SiH₃ through a bridge, in which what changes is the bridge", "Si(OH)₃–OSiH₃ with each etchant"], "structures_ang": {"the separate cluster": ["O -1.291 1.929 0.038", "Si -0.788 0.436 0.470", "O 0.247 0.451 1.739", "O -2.203 -0.311 0.795", "O 0.019 -0.307 -0.720", "Si 1.414 -0.958 -1.309", "H -0.630 2.605 -0.171", "H -0.037 0.858 2.571", "H -2.192 -1.245 1.052", "H 2.207 0.100 -1.977", "H 2.203 -1.549 -0.201", "H 1.050 -2.008 -2.287"], "the reactants' complex": ["O 1.387 0.714 0.273", "Si -0.213 0.761 0.624", "O -0.669 -0.504 1.548", "O -1.130 0.893 -0.721", "O -0.462 2.109 1.499", "Si 0.191 3.488 2.110", "F 2.398 -1.622 -0.533", "F 0.685 -2.762 -1.560", "O -1.192 -2.837 0.334", "O -0.721 -0.830 -2.740", "H -0.971 0.262 -1.475", "H -0.891 -1.366 1.101", "H 1.610 -2.168 -1.017", "H -0.855 4.172 2.905", "H 0.639 4.374 1.009", "H 1.347 3.166 2.981", "H -0.174 -1.566 -2.371", "H -2.055 -2.833 -0.107", "H -0.528 -2.875 -0.398", "H -0.179 -0.438 -3.442", "H 1.785 -0.139 -0.019"], "saddle 1": ["O -0.848 -0.835 0.406", "Si -0.081 0.526 0.983", "O -0.784 1.338 2.237", "O 1.564 0.629 0.786", "O -0.488 1.559 -0.254", "Si -1.711 1.904 -1.280", "F 0.472 -0.807 2.565", "F 1.697 -2.825 2.399", "O -0.112 -1.651 -2.151", "O 2.297 -0.192 -1.849", "H -0.806 -1.601 0.999", "H -0.663 0.898 3.091", "H 1.492 -0.717 -2.049", "H -3.028 1.808 -0.597", "H -1.527 3.288 -1.782", "H -1.711 0.972 -2.437", "H 1.179 -1.970 2.467", "H -0.704 -1.194 -2.767", "H -0.438 -1.393 -1.259", "H 2.129 0.141 -0.944", "H 2.071 0.121 1.436"], "intermediate 1": ["O 2.111 -1.258 -1.295", "Si 0.696 -0.829 -0.508", "O 1.331 0.804 -0.352", "O 0.558 -0.980 1.172", "O -0.649 -0.273 -1.333", "Si -2.022 -0.988 -1.882", "F 0.117 -2.483 -0.675", "F 3.357 1.266 0.806", "O -0.501 2.674 0.545", "O -0.718 0.930 2.643", "H 2.143 -2.196 -1.526", "H 0.663 1.484 -0.103", "H 0.223 -1.846 1.446", "H -1.746 -1.967 -2.963", "H -2.768 -1.665 -0.792", "H -2.878 0.091 -2.436", "H 2.461 1.052 0.299", "H -0.673 2.129 1.353", "H -1.333 2.655 0.047", "H -0.217 0.222 2.164", "H -0.154 1.179 3.390"], "saddle 2": ["O 1.874 0.307 0.793", "Si 0.588 0.460 1.825", "O 0.086 -0.861 2.728", "O -0.264 1.895 1.841", "O -0.602 -0.214 0.499", "Si -0.964 -1.812 0.195", "F 1.590 1.019 3.079", "F -1.714 1.504 -0.629", "O -0.377 1.221 -2.922", "O 1.544 -0.427 -1.844", "H 1.689 0.031 -0.135", "H 0.556 -0.953 3.569", "H -0.933 2.015 1.147", "H -1.992 -2.324 1.131", "H 0.257 -2.641 0.283", "H -1.508 -1.862 -1.184", "H -1.174 0.606 -0.103", "H -0.951 0.755 -3.549", "H -0.941 1.377 -2.127", "H 0.869 0.153 -2.276", "H 2.368 -0.250 -2.322"], "intermediate 2": ["O -1.751 0.817 -0.193", "Si -0.897 0.373 1.148", "O -0.786 -1.256 1.539", "O 0.004 1.491 1.999", "O 0.685 0.141 0.143", "Si 2.158 0.893 0.435", "F -2.262 0.589 2.149", "F 0.670 -1.216 -1.794", "O -0.720 0.823 -2.772", "O -0.870 -3.100 -0.608", "H -1.304 0.872 -1.067", "H -1.489 -1.539 2.142", "H -0.451 1.908 2.745", "H 3.065 0.335 -0.597", "H 2.683 0.552 1.773", "H 2.069 2.357 0.251", "H 0.670 -0.528 -0.755", "H -0.102 1.543 -2.973", "H -0.147 0.042 -2.582", "H -0.906 -2.558 0.208", "H -0.317 -2.537 -1.191"], "saddle 3": ["O 1.872 0.173 0.762", "Si 0.671 0.535 1.815", "O 0.065 -0.689 2.762", "O -0.219 1.895 1.578", "O -0.678 -0.379 0.391", "Si -0.992 -1.996 0.183", "F 1.660 1.193 2.982", "F -1.776 1.574 -0.556", "O -0.295 1.456 -2.698", "O 1.487 -0.444 -1.860", "H 1.656 -0.085 -0.168", "H 0.470 -0.738 3.641", "H -0.851 1.917 0.820", "H -2.017 -2.473 1.143", "H 0.265 -2.747 0.382", "H -1.496 -2.199 -1.197", "H -1.223 0.351 -0.096", "H -0.855 1.154 -3.429", "H -0.908 1.542 -1.917", "H 0.849 0.229 -2.211", "H 2.317 -0.268 -2.327"], "the products' complex": ["O -2.209 -0.833 0.175", "Si -1.433 -0.830 1.595", "O 0.082 -1.405 1.489", "O -1.465 0.591 2.379", "O 0.649 1.290 -1.104", "Si 2.280 1.047 -0.985", "F -2.282 -1.801 2.570", "F -0.769 -0.636 -1.897", "O 0.780 -2.466 -0.870", "O -0.629 2.641 0.888", "H -1.675 -0.752 -0.679", "H 0.363 -1.881 0.658", "H -1.165 1.392 1.864", "H 2.621 0.150 0.148", "H 2.894 2.376 -0.753", "H 2.819 0.455 -2.236", "H 0.071 0.529 -1.443", "H 0.430 -3.353 -1.040", "H 0.199 -1.846 -1.388", "H -1.370 3.136 0.508", "H -0.191 2.196 0.120"], "saddle 4": ["O -2.762 0.848 -0.482", "Si -1.835 0.876 0.879", "O -1.300 -0.527 1.507", "O -0.961 2.244 1.177", "O -0.145 0.643 -0.641", "Si 1.270 1.498 -0.605", "F -3.093 1.113 1.922", "F -0.304 -1.261 -2.118", "O 1.589 -2.666 -1.120", "O 1.136 -1.669 1.368", "H -2.272 0.813 -1.315", "H -0.385 -0.869 1.335", "H -1.286 2.798 1.902", "H 1.908 1.432 0.731", "H 1.048 2.917 -0.971", "H 2.194 0.892 -1.599", "H -0.216 -0.193 -1.287", "H 0.836 -2.175 -1.567", "H 1.355 -3.605 -1.173", "H 1.360 -2.048 0.478", "H 1.862 -1.063 1.578"]}, "run_times": ["search by a learned potential (OrbMol-v2) plus a model of solvation, 3 runs (9 to 21 atoms): 74 to 1,001 s each on 16 vCPUs (AMD EPYC).", "convergence of saddles, with the descents to their ends, by B3LYP-D4 in C-PCM water, in PySCF, 10 runs (21 atoms): 70 to 1,296 s each on 8 vCPUs (AMD EPYC, Intel Xeon).", "relaxation of the lowest candidates by B3LYP-D4 in C-PCM water, in PySCF, 4 runs (21 atoms): 218 to 361 s each on 8 vCPUs (AMD EPYC, Intel Xeon).", "vibrations by B3LYP-D4 in C-PCM water, in PySCF, 8 runs (21 atoms): 344 to 495 s each on 16 vCPUs (AMD EPYC, Intel Xeon).", "relaxation of the lowest candidates by B3LYP-D4 in C-PCM water, in PySCF, 5 runs (2 to 12 atoms): 12 to 195 s each on 4 vCPUs (AMD EPYC).", "vibrations by B3LYP-D4 in C-PCM water, in PySCF, 5 runs (2 to 12 atoms): 7 to 177 s each on 4 vCPUs (AMD EPYC).", "search by a learned potential (OrbMol-v2) plus a model of solvation, 3 runs (2 to 8 atoms): 11 to 142 s each on 4 vCPUs (AMD EPYC).", "def2-TZVPD single points in PySCF, in four functionals in SMD water, and in ωB97M-V also in C-PCM and a vacuum, 13 runs (2 to 21 atoms): 11 to 574 s each on 4 vCPUs (AMD EPYC)."]}